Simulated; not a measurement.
{"formula": "CdBeTe2", "space_group": "I-42d", "property": "point defect", "of": {"defect": "N on Te's site"}, "method": {"name": "HSE06 supercell at one k-point, with the atoms held where r²SCAN+rVV10 left them after a search in PBEsol, and corrected for its size", "program": "VASP 6.6.1, with our DFT code for the band gap and the permittivities, and pydefect 0.10.1 for the correction"}, "notes": ["Charges from +1 to −1 were calculated, in a supercell of 48 atoms whose images lie 11.4 Å apart. There, at one mean-value k-point, away from Γ, VASP relaxed nine defect structures with PBEsol, and then, with r²SCAN+rVV10, the best at each charge that the defect held. A relaxation stops, often at its first step in the second functional, once it is predicted to gain under 4 meV more in the first or 8 meV in the second, and that gain is counted. One that runs out of steps may have up to 50 meV left. The size correction (after Kumagai and Oba) uses a static permittivity of 9.6 to 10.0 by axis.", "Only the nearest neighbours are listed, so longer bonds may be left out.", "The remaining notes are on the crystal's structure and ground state.", "The gap in r²SCAN+rVV10 is typically 20 to 30% too narrow, by our tests.", "With spin–orbit coupling a gap in r²SCAN+rVV10 is usually too narrow, so it needn't be nearer the real one than the gap without."], "caution": "Some of these results are doubtful; see the notes after them.", "values": {"host_band_gap_eV": 2.73, "stable_charges": [0, -1], "transition_levels": [{"charges": "0/-1", "above_valence_band_eV": 0.06, "below_conduction_band_eV": 2.68, "kind": "shallow acceptor"}]}, "structure": {"cell": {"a": 6.141, "c": 11.774}, "sites": [["Cd", "4a", 0, 0, 0], ["Be", "4b", 0, 0, 0.5], ["Te", "8d", 0.3002, 0.25, 0.125]], "relaxed_in": "r²SCAN+rVV10", "starting_structure": "a calculated one from the Alexandria database"}, "ground_state": {"method": "r²SCAN+rVV10", "program": "our DFT code", "energy_above_hull_meV_per_atom": 18, "magnetic_order": "none"}, "notes_on_the_results": {"notes": ["VASP then ran HSE06 on two of the defect's structures and on the perfect cell, with the atoms held. Those are the states that were stable in r²SCAN or might become so, and the hybrid hasn't tested any other charge. The valence-band top is the perfect cell's highest level, moved by r²SCAN's step from its k-point to the true top, and the gap of 2.7 eV is HSE06's by our DFT code. These values leave out spin–orbit coupling, which narrows the ground state's gap by 0.26 eV.", "As the Fermi level rises through the gap, the defect's charge goes from 0 to −1. (0/−1) is shallow: no deeper state of its hole was found, and a hydrogen-like model with a calculated band mass of 0.41 free-electron masses binds it by roughly 0.056 eV. No positive state was found to be stable in the gap.", "Counting from the valence-band top, the study from r²SCAN+rVV10's energies, in the same gap, has (0/−1) shallow, about 0.056 eV from the valence-band top by a hydrogen-like model.", "At a charge of −1, it has 2 Be at 1.63 Å and 2 Cd at 2.29 Å, where Te had 2 Be at 2.46 Å and 2 Cd at 2.81 Å, and 2 Be atoms have moved 0.8 Å towards the defect's site.", "In HSE06 some of the charge is in a band at a charge of 0, so that state is left out.", "These further numbers aren't settled. A state at a charge of 0 isn't counted, since some of the charge is in a band. If it is counted, then by HSE06's own states, at 0 and −1, (0/−1) lies 0.15 eV above the valence-band top. The energy of so spread a hole depends on the cell. At its one k-point, the perfect crystal's highest filled level lies 0.20 eV below the valence-band top, and the hole gains up to 0.10 eV by exchange with itself.", "A shallow level's depth isn't the hybrid's own, since the model takes its mass and permittivity from the study in r²SCAN. HSE06 often makes so wide a gap too narrow, by a few tenths of an eV or, in the widest, by over 2 eV, so levels may lie further from one edge or both than is given, and one just inside the true gap may be missed."], "on_the_method": {"known_error": "Only two deep acceptors' levels were checked, which were 0.06 and 0.13 eV deeper than measured."}}, "run_times": {"this_property": ["Our DFT code, r²SCAN single point, 2 runs (8 atoms): 7 s (75 k-points) and 13 s (200 k-points) on 4 vCPUs (AMD EPYC).", "Our DFT code, r²SCAN single point with band energies, 3 runs (8 atoms, 75 k-points): from 10 s (bands at 9 k-points) to 19 s (bands at 49 k-points) on 4 vCPUs (AMD EPYC), summing to 39 s.", "Our DFT code, HSE06 single point with band energies (8 atoms, 75 k-points, bands at 3 k-points): 84 s on 16 vCPUs (AMD EPYC).", "Our DFT code, r²SCAN single point with band energies (8 atoms, 5×5×5 k-mesh, bands at 4 k-points): 8 s on 4 vCPUs (AMD EPYC).", "Our DFT code, r²SCAN DFPT Γ-point phonons, permittivity and Born charges with their ground state (8 atoms, 75 k-points, further k-points of its own for the field's response): 38 s on 16 vCPUs (AMD EPYC).", "pydefect, finite-size charge corrections, 10 runs: 2 to 3 s each on 4 vCPUs, summing to 22 s.", "Its runs, timed or not, include those on the perfect crystal, and the semilocal search for the defect's structures."]}}